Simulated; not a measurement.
{"formula": "Np(PO4)F", "space_group": "Pnma", "property": "magnetic ground state among collinear orders", "method": {"name": "r²SCAN+U (U = 1 eV on Np)", "program": "dft", "known_error": "Our tests don't give its error for the magnetic order of a compound of Np or Pu, and it can choose the wrong order, or give one to a crystal that really has none."}, "notes": ["The moments are spins alone, and a site's is that within a sphere whose radius is about 0.4 of its atom's shortest bond.", "The values with spin–orbit coupling rest on a further run, with no atom moved and the spins started along c. All the others leave it out.", "The moments on neptunium are the spins alone, without the orbital moment, which opposes the spin and is usually as large or larger. The real moments on neptunium, and their order, may be quite different, or they may vanish."], "caution": "Some of these results are doubtful; see the notes after them.", "structure": {"cell": {"a": 8.679, "b": 6.959, "c": 6.328}, "sites": [["Np", "4c", 0.0541, 0.25, 0.152], ["P", "4c", 0.3953, 0.25, 0.8164], ["O", "4c", 0.0043, 0.25, 0.4947], ["O", "4c", 0.2283, 0.25, 0.8839], ["O", "8d", 0.0681, 0.5769, 0.1691], ["F", "4c", 0.2858, 0.25, 0.3095]], "relaxed_in": "r²SCAN+U (U = 1 eV on Np)", "starting_structure": "a calculated one from the Materials Project"}, "values": {"magnetic_order": "antiferromagnetic", "kind_of_order_is_decided_in_this_method": true, "net_moment_μB_per_formula_unit": 0.0, "site_moments_μB": {"Np": [2.6, -2.6]}, "with_spin_orbit": {"sizes_of_spin_moments_μB": {"Np": 2.47}}, "without_it_on_the_same_k_points": {"sizes_of_spin_moments_μB": {"Np": 2.6}}, "list_of_orders": [{"order": "the ground state's order (spins opposed in all of the Np–Np pairs at 4.09 Å, none at 4.51 Å and none at 6.33 Å)", "energy_meV_per_magnetic_atom": -1.1}, {"order": "spins opposed in all of the Np–Np pairs at 4.09 Å, half at 4.51 Å and all at 6.33 Å", "energy_meV_per_magnetic_atom": -1.0}, {"order": "spins opposed in all of the Np–Np pairs at 4.09 Å, all at 4.51 Å and none at 6.33 Å", "energy_meV_per_magnetic_atom": -0.8}, {"order": "spins opposed in half of the Np–Np pairs at 4.09 Å, none at 4.51 Å and none at 6.33 Å", "energy_meV_per_magnetic_atom": -0.8}, {"order": "parallel spins", "energy_meV_per_magnetic_atom": 0}]}, "ground_state": {"method": "r²SCAN+U", "program": "dft", "energy_above_hull_meV_per_atom": 0}, "notes_on_the_results": {"notes": ["By their coarse meshes of k-points, the list's energies can be several meV off.", "Spins are opposed in all of the Np–Np pairs at 4.09 Å and in none at 4.51 Å. The spins form alternating (010) layers, 3.5 Å apart. The pairs that F bridges at over 140° are Np–F–Np at 4.51 Å (160°), all parallel.", "This is the lowest state found from 14 collinear starts. The list's distances and energies, per Np, are from rougher runs with fewer k-points, on the structure relaxed from parallel spins. With the full k-points, and relaxed only where that promised a gain, this state lies 1.0 meV per Np below parallel spins. Relaxing this order promised next to no gain, so its structure is the one to which the parallel start relaxed. The list leaves out further states, from −0.6 up.", "The electrons with a U may settle in several states, and this is the lowest that a search found in this cell. A run that starts from free atoms' orbitals, with high parallel spins, ends instead in another insulating state. That lies 25 meV per atom above the lowest state that a search of the orbitals finds, with both on a starting guess that a learned potential had relaxed and DFT hadn't."]}}